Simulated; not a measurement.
{"formula": "ZrTa", "space_group": "P4/nmm", "property": "plasma frequency and Fermi velocity", "method": {"name": "r²SCAN", "program": "The DFT code and BoltzTraP2 26.3.1", "known_error": "In our tests on 28 metals, its plasma frequencies missed the measured ones by 13% in the median and were mostly too high, most of all in the magnets Fe and FeSn, at 1.7 and 2.6 times the measured."}, "notes": ["BoltzTraP2 interpolated the bands from 228 irreducible k-points. The sums over the Fermi surface are at 300 K, without spin–orbit coupling. The plasma frequency is Drude's, unscreened. All electrons are taken to have one mean free path λ, which isn't calculated. Correlations that make electrons heavier are left out."], "structure": {"origin_choice": 2, "cell": {"a": 3.377, "c": 7.219}, "sites": [["Zr", "2c", 0.25, 0.25, 0.1456], ["Ta", "2c", 0.25, 0.25, 0.5994]], "relaxed_in": "r²SCAN", "starting_structure": "a calculated one from the Alexandria database"}, "values": {"plasma_frequency_eV": 5.53, "rms_fermi_velocity_1e5_m_per_s": 4.38, "resistivity_times_mean_free_path_1e-16_ohm_m2": 7.37, "lowest_plasma_frequency_eV": 4.35, "highest_plasma_frequency_eV": 6.03, "resistivity_times_mean_free_path_along_best_axis_1e-16_ohm_m2": 6.12, "resistivity_times_mean_free_path_along_worst_axis_1e-16_ohm_m2": 12.5}, "ground_state": {"method": "r²SCAN", "program": "dft", "energy_above_hull_meV_per_atom": 101, "magnetic_order": "none"}, "notes_on_the_results": {"notes": ["The plasma frequency is 6.03 eV in the ab plane and 4.35 along c, with a root mean square of 5.53. On their own k-mesh, these sums have 1.25 states per eV and atom at the Fermi level.", "The resistivity times λ is 6.12 × 10⁻¹⁶ Ω m² in the ab plane and 12.5 along c, with a harmonic mean of 7.37."]}, "run_times": {"this_property": ["r²SCAN single point with band energies, 3 runs (4 atoms, 512 k-points): from 12 s (bands at 105 k-points) to 16 s (bands at 320 k-points) on 4 vCPUs (AMD EPYC), summing to 42 s.", "BoltzTraP2, band interpolation and Boltzmann transport, 2 runs (4 atoms, 6 bands): 7 s (105 irreducible k-points) and 7 s (228 irreducible k-points) on 4 vCPUs (AMD EPYC).", "Together these used 3.7 vCPU-minutes."]}}